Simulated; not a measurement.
{"formula": "CsSm(CO3)2", "space_group": "C2/c", "property": "point defect", "of": {"defect": "interstitial Cs"}, "method": {"name": "DD-RSH-CAM supercell at one k-point, with the atoms held where r²SCAN left them after a search in PBEsol, and corrected for its size", "program": "VASP 6.6.1, with our DFT code for the band gap and the permittivities, and pydefect 0.10.1 for the correction"}, "notes": ["Charges from +1 to −1 were calculated, in a supercell of 80 atoms whose images lie 9.5 Å apart. There, at one mean-value k-point, away from Γ, VASP relaxed seven defect structures with PBEsol, and then, with r²SCAN, the best at each charge that the defect held. A relaxation stops, often at its first step in the second functional, once it is predicted to gain under 4 meV more in the first or 8 meV in the second, and that gain is counted. One that runs out of steps may have up to 50 meV left. The size correction (after Kumagai and Oba) uses a static permittivity of 7.7 to 8.0 by axis.", "Only its likeliest places were calculated, so a lower one may have been missed. Only the nearest neighbours are listed, so longer bonds may be left out.", "In our tests on nine oxides of Zn, Cd or main-group metals, DD-RSH-CAM's gap was always wider than the measured one, by 0.7 eV on average. So this gap may be too wide, and levels may lie nearer one edge or both than is given.", "The remaining notes are on the crystal's structure and ground state.", "Sm is calculated as trivalent, with its 4f electrons held in the core, so their moment and levels are left out. Its PAW file is pslibrary's, regenerated with an added f projector that was set by agreement with VASP.", "Sm's empty 4f level may really lie below the conduction band, and narrow the gap.", "The gap in r²SCAN is usually too narrow, unless a real 4f level lies inside it."], "caution": "Some of these results are doubtful; see the notes after them.", "values": {"host_band_gap_eV": 8.8, "stable_charges": [1, 0], "further_charges_may_be_stable": true, "transition_levels": [{"charges": "+1/0", "above_valence_band_eV": 7.3, "below_conduction_band_eV": 1.5}]}, "structure": {"cell": {"a": 9.132, "b": 9.396, "c": 7.411, "beta": 111.13}, "sites": [["Cs", "4e", 0, 0.1, 0.25], ["Sm", "4e", 0, 0.5951, 0.25], ["C", "8f", 0.2207, 0.3739, 0.2401], ["O", "8f", 0.0855, 0.3811, 0.0971], ["O", "8f", 0.1779, 0.2202, 0.753], ["O", "8f", 0.2438, 0.4671, 0.3742]], "relaxed_in": "r²SCAN", "starting_structure": "a calculated one from the Alexandria database"}, "ground_state": {"method": "r²SCAN", "program": "our DFT code", "energy_above_hull_meV_per_atom": 13, "magnetic_order_without_4f_moments": "none"}, "notes_on_the_results": {"notes": ["VASP then ran DD-RSH-CAM on three of the defect's structures and on the perfect cell, with the atoms held. Those are the states that were stable in r²SCAN or might become so, and the hybrid hasn't tested any other charge. The valence-band top is the perfect cell's highest level, moved by r²SCAN's step from its k-point to the true top, and the gap of 8.8 eV is DD-RSH-CAM's by our DFT code. The 4f electrons of Sm are held in the core, so any band edge, level or trapping that they would bring is left out. DD-RSH-CAM's share of exact exchange falls from 100% at short range to 36% at long range, which is the inverse of the crystal's electronic permittivity, and is half way between at 0.4 Å.", "As the Fermi level rises through the gap, the defect's charge goes from +1 to 0. (+1/0) lies 7.30 eV above the valence-band top and 1.50 eV below the conduction-band bottom. No negative state was found to be stable in the gap (but no starting structure put a second electron into the first one's distortion).", "Counting from the valence-band top, the study from r²SCAN's energies, in HSE06's gap of 6.0 eV, has (+1/0) at 4.59 eV. That puts (+1/0) 1.45 eV below HSE06's conduction-band bottom. That study's energy at a charge of 0 isn't plain r²SCAN's, whose self-interaction tends to spread a carrier. The trapped electron's energy is taken from its orbital, as calculated in the same structure without that carrier. Not all of that study's levels are settled.", "At a charge of +1, it has 7 O at 2.73 to 3.21 Å, 3 C at 3.07 to 3.19 Å and 2 Cs at 3.25 to 3.33 Å, and one Cs atom has moved 1.5 Å away from it. At a charge of 0, with one unpaired electron and 38% of the atoms' spin on one Sm, it has 9 O at 2.75 to 3.29 Å and 3 C at 2.84 to 3.18 Å, and 4 O atoms have moved 1.0 to 1.2 Å off their sites.", "At a charge of 0, DD-RSH-CAM leaves a force of 1.2 eV/Å, net of any in the perfect cell, on an atom, so that state might gain up to some tenths of an eV by relaxing. With self-interaction taken out, the study in r²SCAN traps an electron 1.45 eV from the conduction-band bottom, at a charge of 0. Methods can differ by half an eV or more on such a carrier, even on one structure.", "The remaining notes are on the crystal's structure and ground state.", "The crystal lies 13 meV per atom above another structure of this formula, one built by analogy with a form of CsPrC₂O₆, in space group P-1."], "on_the_method": {"known_error": "This sort of defect wasn't checked systematically, but donors' levels deeper than 0.1 eV were 0.4 eV from measured ones on average, and anion vacancies' 0.2 eV."}}, "run_times": {"this_property": ["Our DFT code, r²SCAN DFPT permittivity and Born charges with their ground state (20 atoms, 36 k-points): 1.9 min on 16 vCPUs (Intel Xeon).", "Our DFT code, RPA@r²SCAN dielectric matrix at one q-point with its ground state (20 atoms, 2 k-points, 1,237 empty bands, 150 eV screening cutoff): 29 s on 16 vCPUs (Intel Xeon).", "Our DFT code, DD-RSH-CAM single point (20 atoms, 18 k-points): 61 s on 16 vCPUs (Intel Xeon).", "Our DFT code, DD-RSH-CAM's screened stand-in single point with band energies (20 atoms, 18 k-points, bands at 1 k-point): 65 s on 16 vCPUs (Intel Xeon).", "Our DFT code, r²SCAN single point (20 atoms, 36 k-points): 16 s on 4 vCPUs (Intel Xeon).", "Our DFT code, HSE06 single point with band energies (20 atoms, 18 k-points, bands at 1 k-point): 37 s on 16 vCPUs (AMD EPYC).", "Our DFT code, r²SCAN single point with band energies (20 atoms, 63 k-points, bands at 4 k-points): 33 s on 4 vCPUs (Intel Xeon).", "Our DFT code, r²SCAN DFPT Γ-point phonons, permittivity and Born charges with their ground state (20 atoms, 36 k-points): 3.6 min on 16 vCPUs (AMD EPYC).", "pydefect, finite-size charge corrections, 17 runs: 2 to 4 s each on 4 vCPUs, summing to 48 s.", "Its runs, timed or not, include those on the perfect crystal, and the semilocal search for the defect's structures."]}}